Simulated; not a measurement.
{"formula": "HfO2", "space_group": "P4_2/nmc", "property": "point defect", "of": {"defect": "interstitial Si"}, "method": {"name": "r²SCAN supercell at one k-point, searched from several starting structures in PBEsol, corrected for its size, and set against HSE06's band edges", "program": "VASP 6.6.1, with our DFT code for the band edges and the permittivity, and pydefect 0.10.1 for the correction", "known_error": "This sort of defect wasn't checked systematically, but donors' levels deeper than 0.1 eV were 0.4 eV from measured ones on average, and anion vacancies' 0.6 eV; formation energies were 0.5 eV off for Schottky and Frenkel pairs, nearly all in halides, and a like calculation of neutral oxygen vacancies was 0.8 eV off."}, "notes": ["Charges from +4 to −4 were calculated, in a supercell of 60 atoms whose images lie 9.5 Å apart. There, at one mean-value k-point, away from Γ, VASP relaxed 29 defect structures with PBEsol, and then, with r²SCAN, the best at each charge that the defect held. A relaxation stops, often at its first step in the second functional, once it is predicted to gain under 4 meV more in the first or 8 meV in the second, and that gain is counted. One that runs out of steps may have up to 50 meV left. The size correction (after Kumagai and Oba) uses a static permittivity of 17 to 174 by axis.", "Only its likeliest places were calculated, so a lower one may have been missed. Only the nearest neighbours are listed, so longer bonds may be left out.", "The remaining notes are on the crystal's structure and ground state.", "The gap in r²SCAN is typically 20 to 30% too narrow, by our tests."], "caution": "Some of these results are doubtful; see the notes after them.", "structure": {"origin_choice": 2, "cell": {"a": 3.577, "c": 5.203}, "sites": [["Hf", "2a", 0.75, 0.25, 0.75], ["O", "4d", 0.25, 0.25, 0.0539]], "relaxed_in": "r²SCAN", "starting_structure": "a calculated one from the Materials Project"}, "values": {"stable_charges": null, "transition_levels": null, "formation_energy_with_fermi_level_at_valence_band_top_eV": null, "formation_energy_with_fermi_level_in_mid_gap_eV": null}, "ground_state": {"method": "r²SCAN", "program": "our DFT code", "energy_above_hull_meV_per_atom": 48, "magnetic_order": "none"}, "notes_on_the_results": {"notes": ["The band edges are HSE06's, by our DFT code, 6.4 eV apart. Aligned by the mean electrostatic potential, HSE06's valence-band top lies 0.68 eV below r²SCAN's, and its conduction-band bottom 0.44 eV above r²SCAN's, whose gap is 5.25 eV with the supercell's settings. These values leave out spin–orbit coupling, which hardly changes the ground state's gap. Unless it is said below, a deep level stays put while those edges move, so its depth changes by that edge's shift.", "The defect's levels aren't settled, since at a charge of +2, +1, 0, −1, −2, −3 and −4 the whole cell rearranged. Started from the same rearrangement, the perfect supercell gains nothing that matters in PBEsol, so the rearrangement is the defect's own, and reaches too far for this cell.", "The study goes on without counting those runs of the defect, so none of the numbers below is settled. That leaves no calculated state at a charge of −1, −3 and −4, though one there may be stable. It may lie far lower, so any formation energy below may be far too high, and any charge beyond those that were calculated is a guess. As the Fermi level rises through the gap, the defect's charge goes from +4 to −2. (+4/−2) isn't settled: at a charge of −1, a state that holds its hole may be missing. Whatever that state's energy, the charges 0 and −2 cross 4.75 eV above the valence-band top and 1.61 eV below the conduction-band bottom. The charge of +4 may not be stable at all, since the state at a charge of −1 may lie lower.", "At a charge of +4, it has 6 O at 1.73 to 1.85 Å, and one Hf atom has moved 0.7 Å away from it. At a charge of −2, it has 1 O at 1.80 Å, and one O atom has moved 1.6 Å away from it.", "Formation energy, not settled: 0.67 eV with the Fermi level in mid-gap (−12.07 eV at the valence-band top and 4.15 eV at the conduction-band bottom), under the conditions of growth that favour the defect most, with a chemical potential, counted from the element at 0 K, of 0.00 eV for Si, in equilibrium with elemental Si. Where the energy is below zero, the defect would form until it had moved the Fermi level.", "At a charge of +3 the defect can capture a hole from the valence-band top, which frees 5.04 eV. Its luminescence isn't settled, since its levels aren't, so these numbers are only for information. The atoms then move, by 5.7 amu^½ Å in mass-weighted distance, and give 1.70 eV to phonons, so the emission peaks at 3.34 eV. Of that relaxation, 0.40 eV is the correction for the cell's size, mostly for the ions' polarisation beyond it. The motion and its forces are only those within the cell. By the forces that set off that motion, the phonons' mean energy is 70 meV, and so the Huang–Rhys factor is 24. That makes the band 0.81 eV wide at half its height in the cold, and 0.87 eV at 300 K. The two states' parabolas cross 1.6 eV up, which is the classical barrier to capture without light. Any error in HSE06's gap passes into these energies. This capture is at the level (+4/+3), 5.04 eV above the valence-band top and 1.32 eV below the conduction-band bottom. That isn't among the levels above, since the state at a charge of +3 misses being stable by 0.22 eV where it comes nearest. In that state the electron traps itself. 49% of its orbital is on one Hf, with 11% on one Si and 13% in all on two O nearby. The Hf's 6 bonds to O, of 1.97 to 2.12 Å, lengthen by between 0.03 and 0.15 Å. The Hf moves 0.25 Å relative to those neighbours. Two other bonds of 1.84 Å, each between one O and one Si, lengthen by between 0.21 and 0.30 Å.", "At a charge of +3, +2, +1, 0, −1, −2, −3 and −4 at least one starting structure didn't settle, or rearranged the whole cell, and is left out.", "These further numbers aren't settled. States at a charge of +2, +1, 0, −1, −2, −3 and −4 aren't counted, since the whole cell rearranged. If they are counted, then by r²SCAN's own states, at +4, +3, +2, +1, 0, −1, −2, −3 and −4, without the trapped one, the metastable (−1/−2) lies 2.26 eV below the conduction-band bottom, (+4/+2) lies 1.80 eV below the conduction-band bottom, (+2/−4) lies 1.54 eV below the conduction-band bottom, the uncounted state at a charge of +1 misses being stable by 0.52 eV, the uncounted state at a charge of 0 misses being stable by 0.24 eV, the uncounted state at a charge of −1 misses being stable by 0.80 eV, the uncounted state at a charge of −2 misses being stable by 0.08 eV and the uncounted state at a charge of −3 misses being stable by 0.84 eV.", "No functional gave this defect settled charges or levels, so there are none to compare.", "The remaining notes are on the crystal's structure and ground state.", "The crystal lies 48 meV per atom above another structure of this formula, a measured one (COD 1528988) in space group P2_1/c."]}, "run_times": {"this_property": ["Our DFT code, r²SCAN single point (6 atoms, 150 k-points): 5 s on 4 vCPUs (AMD EPYC).", "Our DFT code, HSE06 single point with band energies (6 atoms, 72 k-points, bands at 3 k-points): 16 s on 16 vCPUs (AMD EPYC).", "Our DFT code, r²SCAN single point with band energies (6 atoms, 256 k-points, bands at 4 k-points): 7 s on 4 vCPUs (AMD EPYC).", "Our DFT code, r²SCAN DFPT Γ-point phonons, permittivity and Born charges with their ground state (6 atoms, 150 k-points, further k-points of its own for the field's response): 28 s on 4 vCPUs (AMD EPYC).", "pydefect, finite-size charge corrections, 43 runs: 2 to 7 s each on 4 vCPUs, summing to 2.1 min.", "Its runs, timed or not, include those on the perfect crystal, and any on an element, but not those behind its hull of competing phases."]}}